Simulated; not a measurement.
{"formula": "Cs2SO4", "space_group": "Pnma", "property": "relaxed structure and ground state", "method": {"name": "PBE", "program": "VASP 6.6.1", "in_general": "The crystal is relaxed with density functional theory in VASP, a plane-wave PAW code, using PBE, a GGA functional, with spin. DFT starts from a learned potential's guess (PET-MAD or PET-OMat) where that lies near the starting structure, and from the starting structure too where the guess goes far. A few collinear magnetic orders are tried wherever a moment survives, and the relaxation keeps the starting symmetry unless such an order lowers it. All this is at 0 K, for perfectly ordered crystals, without zero-point energy, spin–orbit coupling, a Hubbard U or long-range dispersion forces. VASP gives the energies, forces and stresses, and our own optimiser moves the atoms and the cell, with the stress corrected for the finite cutoff."}, "values": {"volume_Å3_per_atom": 21.5, "density_g_per_cm3": 3.99, "formation_energy_eV_per_atom": -1.861, "band_gap_eV": 4.99, "least_direct_gap_eV": 4.99, "magnetic_order": "none"}, "structure": {"cell": {"a": 8.495, "b": 6.344, "c": 11.171}, "sites": [["Cs", "4c", 0.0083, 0.25, 0.1957], ["Cs", "4c", 0.3299, 0.25, 0.9101], ["S", "4c", 0.2607, 0.25, 0.5833], ["O", "4c", 0.2041, 0.25, 0.4555], ["O", "4c", 0.4367, 0.25, 0.5871], ["O", "8d", 0.1987, 0.0565, 0.6451]], "relaxed_in": "PBE", "starting_structure": "a measured one from the Crystallography Open Database", "before_relaxation": {"space_group": "Pnma", "cell": {"a": 8.239, "b": 6.256, "c": 10.937}, "sites": [["Cs", "4c", 0.0112, 0.25, 0.2015], ["Cs", "4c", 0.323, 0.25, 0.9094], ["S", "4c", 0.2594, 0.25, 0.5827], ["O", "4c", 0.2023, 0.25, 0.4546], ["O", "4c", 0.4374, 0.25, 0.5867], ["O", "8d", 0.1961, 0.0576, 0.6446]]}}, "measured": ["Measured at an unlisted temperature: a = 8.239 Å, b = 6.256 Å and c = 10.937 Å (Weber et al., Journal of Physics: Condensed Matter 1, 8543, 1989; COD 1530987). The relaxed volume is 6.8% larger. In the measured cell, the relaxed fractional coordinates put every atom within 0.07 Å of its measured place."], "notes_on_the_results": {"notes": ["Relaxed Cs₂SO₄: space group Pnma, 28 atoms in the primitive cell, 21.50 Å³ per atom, 3.99 g/cm³", "Neighbours: Cs1 has 9 O at 3.09 to 3.43 Å. Cs2 has 11 O at 3.23 to 3.72 Å [2 more O at 4.37 Å]. S has 4 O (3 at 1.50 and 1 at 1.51 Å). O1 has 1 S at 1.51 Å and 5 Cs at 3.09 to 3.52 Å. O2 has 1 S at 1.50 Å and 5 Cs at 3.22 to 3.72 Å. O3 has 1 S at 1.50 Å and 5 Cs at 3.17 to 3.42 Å. The shortest Cs–S distance is 3.66 Å.", "Formation energy: −1.861 eV per atom, from bcc Cs (space group Im-3m), orthorhombic S₈ (space group Fddd) and O₂ molecules.", "Magnetism: no moments survive from a start with parallel spins.", "Band gap (PBE): 4.99 eV, direct, at Γ. The valence bands are as high at a point near k = (0, 0.2, 0), to within 0.01 eV. Here k is in the reciprocal axes of the conventional cell."]}, "run_times": {"this_calculation": ["VASP, PBE single point, 2 runs (28 atoms): 86 s (12 k-points, spin-polarised, light settings) and 2.4 min (36 k-points) on 32 vCPUs (AMD EPYC).", "The learned potential PET-OMat, finite-difference Hessian to precondition DFT's relaxation (28 atoms): 7 s on 4 vCPUs (AMD EPYC).", "VASP, PBE relaxation (28 atoms, 12 k-points, 5 steps): 6.1 min on 32 vCPUs (AMD EPYC).", "VASP, PBE single point with band energies (28 atoms, 18 k-points, bands at 66 k-points): 4.9 min on 32 vCPUs (AMD EPYC).", "Together these used 7.9 vCPU-hours."]}}